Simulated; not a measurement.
{"formula": "Ce2SiCl2", "space_group": "R-3m", "property": "refractive index and optical absorption", "method": {"name": "r²SCAN+rVV10 by independent particles, moved to HSE06's gap, without excitons, local fields, phonons or spin–orbit coupling", "program": "dft"}, "notes": ["The remaining notes are on the crystal's structure and ground state.", "r²SCAN leaves the 4f electron of trivalent Ce at the Fermi level, which can make an insulator a metal. A partly filled 4f shell has several states in r²SCAN, and a calculation can end in one that is up to 0.1 eV per atom above the lowest.", "Beside the open 4f shell of trivalent Ce, Eu or Yb, the gap in r²SCAN+rVV10 usually opens at the 4f levels, and was 4 to 8 times too narrow in our tests on five oxides.", "r²SCAN+rVV10 can choose the wrong magnetic order, or give one to a crystal that really has none."], "caution": "Some of these results are doubtful; see the notes after them.", "values": {"refractive_index_at_589_nm": null, "onset_of_direct_absorption_at_1_per_μm_eV": null}, "structure": {"cell": {"a": 4.281, "c": 27.849}, "sites": [["Ce", "6c", 0, 0, 0.3946], ["Si", "3a", 0, 0, 0], ["Cl", "6c", 0, 0, 0.2164]], "relaxed_in": "r²SCAN+rVV10", "starting_structure": "a calculated one, made by putting other elements into a structure from the Materials Project or the Crystallography Open Database and relaxing it with the learned potential PET-OMat"}, "ground_state": {"method": "r²SCAN+rVV10", "program": "dft", "energy_above_hull_meV_per_atom": 19, "magnetic_order": "antiferromagnetic"}, "notes_on_the_results": {"notes": ["The unshifted direct gap is under 0.15 eV. The dipoles grow as one over that gap, and a shift doesn't shrink them, so the absorption near the edge can be far too high. So none of the figures in these notes is given as a value.", "Optical spectrum by independent particles, in the DFT code with r²SCAN+rVV10, without excitons, local fields, phonons or spin–orbit coupling. Every transition is moved up by 0.51 eV, which makes the least direct gap 0.64 eV, as in HSE06. That is also its band gap, to within 0.02 eV.", "The transition across r²SCAN+rVV10's least direct gap is weak: its Kane energy 2|p|²/m is 0.02 eV, as a mean over polarisations (0.03 across c and 0.00 along c). Both ends of the gap are degenerate there, and the Kane energy is for one state at one end, summed over those at the other. If their numbers differ, that one state is at the end with fewer. The first one at that point whose mean Kane energy is 1 eV or more lies 0.48 eV higher.", "Averaged over polarisations, absorption reaches 1 per μm (10⁴ cm⁻¹) at 0.65 eV, which is 0.02 eV above the band gap of 0.63 eV, and 10 per μm at 1.14 eV. At 589 nm (2.10 eV) it is 30 per μm.", "Some polarisation reaches 1 per μm at 0.64 eV, and at 0.77 eV all of them do, a spread of 0.13 eV. By axis, it is first reached at 0.64 eV across c and 0.77 eV along c.", "Up to 8 eV, the mean ε₂, smoothed by 0.1 eV, has peaks of 12 at 1.3 eV, 8.2 at 2.5 eV, 6.8 at 5.3 eV and 6.7 at 7.5 eV.", "With the ions held, the mean permittivity is 11.21 in the static limit, for a long-wave index of 3.35 and a birefringence of 0.856. At 589 nm the mean refractive index is 2.60 (2.33 across c and 3.25 along c), with a birefringence of 0.998. That photon's energy lies above the direct gap, so the index there is the real part of a complex one, and can change fast with the wavelength. The mean index doesn't rise from 656 nm to 486, where it is 2.73 and 2.41, so it has no Abbe number.", "Sunlight (AM1.5G) offers 61.3 mA/cm² above the band gap of 0.63 eV, of which a film 500 nm thick on a mirror, with no reflection at its front, absorbs 60.7. With only the radiative loss of a perfect absorber with that gap, the film's efficiency would be 20.0%.", "The shift exceeds the gap that it corrects, so the strength of the absorption near the edge is uncertain. In a magnet one shift for all transitions is crude, and those within an ion's own shell, which colour many such crystals, are missing. Local fields would lower the index and the absorption most for light polarised perpendicular to its layers. r²SCAN+rVV10 misplaces the f levels of Ce, so the transitions from or to them are unreliable.", "The order of its spins splits polarisations that the given structure makes alike, so the spread of the onsets is unsure, and the birefringence may owe something to that order."], "on_the_method": {"known_error": "Our tests don't cover a spectrum that fails its checks."}}, "run_times": {"this_property": ["HSE06 single point with band energies, 3 runs (10 atoms, 30 k-points, bands at 7 k-points, spin-polarised): 4.6 to 7.6 min each on 16 vCPUs (AMD EPYC), summing to 17 min.", "PBEsol+U single point, 3 runs (10 atoms, 12 k-points, spin-polarised): 13 s to 2.5 min each on 4 vCPUs (Intel Xeon), summing to 3.2 min.", "PBEsol+U search for the lowest filling of the orbitals (10 atoms, 12 k-points, spin-polarised, light settings): 71 s on 4 vCPUs (Intel Xeon).", "r²SCAN+rVV10 single point with independent-particle optics, 2 runs (10 atoms, 288 k-points, spin-polarised): 10 min (1 k-point for the optics, 62 empty bands) and 41 min (101 empty bands, k·p interpolation between the k-points) on 16 vCPUs (Intel Xeon).", "Together these used 18 vCPU-hours."]}}